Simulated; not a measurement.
{"formula": "Sr2B5O9(OH)·H2O", "space_group": "P1", "property": "electric field gradients and quadrupole couplings", "method": {"name": "r²SCAN", "program": "dft", "known_error": "In our tests on 74 crystals, 83 quadrupole couplings of various elements lay typically 10% from the measured ones, and within 25% four times in five, though small ones can be far off."}, "notes": ["The gradients are for atoms at rest. Vzz is the tensor's principal value of largest size. A coupling is the size of eQVzz/h, for the isotope's tabulated quadrupole moment Q (Stone, IAEA, INDC(NDS)-0833, 2021). A site's number counts its element's sites in the structure's order.", "Our tests had no ²H. Where water or a CH₃, NH₃ or NH₄ group turns, a measured coupling is an average, and can be far smaller.", "The remaining notes are on the crystal's structure and ground state.", "The gap in r²SCAN is typically 20 to 30% too narrow, by our tests."], "caution": "Some of these results are doubtful; see the notes after them.", "structure": {"cell": {"a": 6.495, "b": 6.512, "c": 11.329, "alpha": 88.33, "beta": 86.12, "gamma": 61.37}, "sites": [["Sr", "1a", 0, 0, 0], ["Sr", "1a", 0.0033, 0.813, 0.4759], ["Sr", "1a", 0.4132, 0.9532, 0.6879], ["Sr", "1a", 0.4126, 0.4544, 0.1946], ["H", "1a", 0.925, 0.6468, 0.7259], ["H", "1a", 0.9633, 0.2597, 0.2273], ["H", "1a", 0.8685, 0.2076, 0.7617], ["H", "1a", 0.8976, 0.7481, 0.2353], ["H", "1a", 0.9232, 0.9395, 0.7349], ["H", "1a", 0.9198, 1.0316, 0.233], ["B", "1a", 0.3119, 0.3432, 0.9563], ["B", "1a", 0.353, 0.1617, 0.4163], ["B", "1a", 0.4028, 0.4138, 0.7477], ["B", "1a", 0.4158, 0.9181, 0.2393], ["B", "1a", 0.4949, 0.6029, 0.9089], ["B", "1a", 0.493, 0.4109, 0.5218], ["B", "1a", 0.5301, 0.9153, 0.0144], ["B", "1a", 0.5754, 0.7247, 0.4329], ["B", "1a", 0.8715, 0.5236, 0.9949], ["B", "1a", 0.9055, 0.3313, 0.4746], ["O", "1a", 0.0163, 0.7919, 0.2487], ["O", "1a", 0.0963, 0.3571, 0.0148], ["O", "1a", 0.1381, 0.1691, 0.4789], ["O", "1a", 0.3097, 0.3139, 0.8276], ["O", "1a", 0.3185, 0.5623, 0.9772], ["O", "1a", 0.3363, 0.1367, 0.2852], ["O", "1a", 0.3727, 0.372, 0.4266], ["O", "1a", 0.3987, 0.3584, 0.6333], ["O", "1a", 0.4004, 0.881, 0.1228], ["O", "1a", 0.4413, 0.8475, 0.9156], ["O", "1a", 0.441, 0.6571, 0.5192], ["O", "1a", 0.497, 0.5499, 0.7811], ["O", "1a", 0.5033, 0.7252, 0.3109], ["O", "1a", 0.5109, 0.1457, 0.0079], ["O", "1a", 0.5511, 0.9525, 0.4603], ["O", "1a", 0.7306, 0.4449, 0.9512], ["O", "1a", 0.7499, 0.2541, 0.5118], ["O", "1a", 0.7867, 0.7529, 0.0234], ["O", "1a", 0.8305, 0.5535, 0.4344], ["O", "1a", 0.8507, 0.2111, 0.2076], ["O", "1a", 0.8512, 0.7934, 0.6846], ["O", "1a", 0.9887, 0.0471, 0.7706]], "relaxed_in": "r²SCAN", "starting_structure": "a measured one from the Crystallography Open Database"}, "values": {"sites": {"Sr1": {"Vzz_1e21_V_per_m2": 2.92, "asymmetry": 0.86, "isotope": "87Sr", "quadrupole_coupling_size_MHz": 21.6, "highest_NQR_line_MHz": 3.37}, "Sr2": {"Vzz_1e21_V_per_m2": 3.94, "asymmetry": 0.38, "isotope": "87Sr", "quadrupole_coupling_size_MHz": 29.1, "highest_NQR_line_MHz": 4.79}, "Sr3": {"Vzz_1e21_V_per_m2": -3.49, "asymmetry": 0.34, "isotope": "87Sr", "quadrupole_coupling_size_MHz": 25.8, "highest_NQR_line_MHz": 4.25}, "Sr4": {"Vzz_1e21_V_per_m2": 3.26, "asymmetry": 0.48, "isotope": "87Sr", "quadrupole_coupling_size_MHz": 24.0, "highest_NQR_line_MHz": 3.93}, "H1": {"Vzz_1e21_V_per_m2": 4.57, "asymmetry": 0.03, "isotope": "2H", "quadrupole_coupling_size_MHz": 0.316, "highest_NQR_line_MHz": 0.239}, "H2": {"Vzz_1e21_V_per_m2": 4.23, "asymmetry": 0.08, "isotope": "2H", "quadrupole_coupling_size_MHz": 0.292, "highest_NQR_line_MHz": 0.225}, "H3": {"Vzz_1e21_V_per_m2": 4.21, "asymmetry": 0.07, "isotope": "2H", "quadrupole_coupling_size_MHz": 0.291, "highest_NQR_line_MHz": 0.224}, "H4": {"Vzz_1e21_V_per_m2": 4.49, "asymmetry": 0.04, "isotope": "2H", "quadrupole_coupling_size_MHz": 0.31, "highest_NQR_line_MHz": 0.236}, "H5": {"Vzz_1e21_V_per_m2": 0.97, "asymmetry": 0.33, "isotope": "2H", "quadrupole_coupling_size_MHz": 0.067, "highest_NQR_line_MHz": 0.056}, "H6": {"Vzz_1e21_V_per_m2": 1.03, "asymmetry": 0.32, "isotope": "2H", "quadrupole_coupling_size_MHz": 0.071, "highest_NQR_line_MHz": 0.059}, "B1": {"Vzz_1e21_V_per_m2": -0.35, "asymmetry": 0.2, "Vzz_axis": "at 20° to its shortest bond (to O)", "isotope": "11B", "quadrupole_coupling_size_MHz": 0.339, "highest_NQR_line_MHz": 0.171}, "B2": {"Vzz_1e21_V_per_m2": -0.59, "asymmetry": 0.8, "Vzz_axis": "at 19° to its shortest bond (to O)", "isotope": "11B", "quadrupole_coupling_size_MHz": 0.58, "highest_NQR_line_MHz": 0.319}, "B3": {"Vzz_1e21_V_per_m2": 2.49, "asymmetry": 0.1, "Vzz_axis": "at 90° to its shortest bond (to O)", "isotope": "11B", "quadrupole_coupling_size_MHz": 2.44, "highest_NQR_line_MHz": 1.22}, "B4": {"Vzz_1e21_V_per_m2": 2.68, "asymmetry": 0.1, "Vzz_axis": "at 86° to its shortest bond (to O)", "isotope": "11B", "quadrupole_coupling_size_MHz": 2.63, "highest_NQR_line_MHz": 1.32}, "B5": {"Vzz_1e21_V_per_m2": -0.43, "asymmetry": 0.32, "Vzz_axis": "at 34° to its shortest bond (to O)", "isotope": "11B", "quadrupole_coupling_size_MHz": 0.42, "highest_NQR_line_MHz": 0.214}, "B6": {"Vzz_1e21_V_per_m2": -0.27, "asymmetry": 0.23, "Vzz_axis": "at 23° to its shortest bond (to O)", "isotope": "11B", "quadrupole_coupling_size_MHz": 0.269, "highest_NQR_line_MHz": 0.136}, "B7": {"Vzz_1e21_V_per_m2": -0.64, "asymmetry": 0.62, "Vzz_axis": "at 19° to its shortest bond (to O)", "isotope": "11B", "quadrupole_coupling_size_MHz": 0.625, "highest_NQR_line_MHz": 0.332}, "B8": {"Vzz_1e21_V_per_m2": -0.47, "asymmetry": 0.45, "Vzz_axis": "at 33° to its shortest bond (to O)", "isotope": "11B", "quadrupole_coupling_size_MHz": 0.459, "highest_NQR_line_MHz": 0.237}, "B9": {"Vzz_1e21_V_per_m2": 2.7, "asymmetry": 0.09, "Vzz_axis": "at 88° to its shortest bond (to O)", "isotope": "11B", "quadrupole_coupling_size_MHz": 2.65, "highest_NQR_line_MHz": 1.32}, "B10": {"Vzz_1e21_V_per_m2": 2.51, "asymmetry": 0.07, "Vzz_axis": "at 89° to its shortest bond (to O)", "isotope": "11B", "quadrupole_coupling_size_MHz": 2.46, "highest_NQR_line_MHz": 1.23}, "O1": {"Vzz_1e21_V_per_m2": 13.1, "asymmetry": 0.29, "isotope": "17O", "quadrupole_coupling_size_MHz": 8.09, "highest_NQR_line_MHz": 2.39}, "O2": {"Vzz_1e21_V_per_m2": 9.15, "asymmetry": 0.79, "isotope": "17O", "quadrupole_coupling_size_MHz": 5.66, "highest_NQR_line_MHz": 1.55}, "O3": {"Vzz_1e21_V_per_m2": 8.5, "asymmetry": 0.29, "isotope": "17O", "quadrupole_coupling_size_MHz": 5.26, "highest_NQR_line_MHz": 1.55}, "O4": {"Vzz_1e21_V_per_m2": 7.59, "asymmetry": 0.07, "isotope": "17O", "quadrupole_coupling_size_MHz": 4.7, "highest_NQR_line_MHz": 1.41}, "O5": {"Vzz_1e21_V_per_m2": 8.48, "asymmetry": 0.78, "isotope": "17O", "quadrupole_coupling_size_MHz": 5.25, "highest_NQR_line_MHz": 1.44}, "O6": {"Vzz_1e21_V_per_m2": 7.1, "asymmetry": 0.07, "isotope": "17O", "quadrupole_coupling_size_MHz": 4.39, "highest_NQR_line_MHz": 1.32}, "O7": {"Vzz_1e21_V_per_m2": 9.28, "asymmetry": 0.65, "isotope": "17O", "quadrupole_coupling_size_MHz": 5.74, "highest_NQR_line_MHz": 1.61}, "O8": {"Vzz_1e21_V_per_m2": 8.69, "asymmetry": 0.18, "isotope": "17O", "quadrupole_coupling_size_MHz": 5.38, "highest_NQR_line_MHz": 1.6}, "O9": {"Vzz_1e21_V_per_m2": 9.33, "asymmetry": 0.94, "isotope": "17O", "quadrupole_coupling_size_MHz": 5.77, "highest_NQR_line_MHz": 1.54}, "O10": {"Vzz_1e21_V_per_m2": 9.03, "asymmetry": 0.68, "isotope": "17O", "quadrupole_coupling_size_MHz": 5.59, "highest_NQR_line_MHz": 1.56}, "O11": {"Vzz_1e21_V_per_m2": 8.57, "asymmetry": 0.87, "isotope": "17O", "quadrupole_coupling_size_MHz": 5.31, "highest_NQR_line_MHz": 1.43}, "O12": {"Vzz_1e21_V_per_m2": 7.82, "asymmetry": 0.07, "isotope": "17O", "quadrupole_coupling_size_MHz": 4.84, "highest_NQR_line_MHz": 1.45}, "O13": {"Vzz_1e21_V_per_m2": 7.87, "asymmetry": 0.35, "isotope": "17O", "quadrupole_coupling_size_MHz": 4.87, "highest_NQR_line_MHz": 1.43}, "O14": {"Vzz_1e21_V_per_m2": 8.95, "asymmetry": 0.77, "isotope": "17O", "quadrupole_coupling_size_MHz": 5.54, "highest_NQR_line_MHz": 1.52}, "O15": {"Vzz_1e21_V_per_m2": 8.97, "asymmetry": 0.67, "isotope": "17O", "quadrupole_coupling_size_MHz": 5.55, "highest_NQR_line_MHz": 1.55}, "O16": {"Vzz_1e21_V_per_m2": 7.73, "asymmetry": 0.26, "isotope": "17O", "quadrupole_coupling_size_MHz": 4.78, "highest_NQR_line_MHz": 1.42}, "O17": {"Vzz_1e21_V_per_m2": 7.93, "asymmetry": 0.15, "isotope": "17O", "quadrupole_coupling_size_MHz": 4.91, "highest_NQR_line_MHz": 1.47}, "O18": {"Vzz_1e21_V_per_m2": 7.24, "asymmetry": 0.18, "isotope": "17O", "quadrupole_coupling_size_MHz": 4.48, "highest_NQR_line_MHz": 1.34}, "O19": {"Vzz_1e21_V_per_m2": 8.13, "asymmetry": 0.07, "isotope": "17O", "quadrupole_coupling_size_MHz": 5.03, "highest_NQR_line_MHz": 1.51}, "O20": {"Vzz_1e21_V_per_m2": 12.4, "asymmetry": 0.86, "isotope": "17O", "quadrupole_coupling_size_MHz": 7.67, "highest_NQR_line_MHz": 2.07}, "O21": {"Vzz_1e21_V_per_m2": 13.4, "asymmetry": 0.28, "isotope": "17O", "quadrupole_coupling_size_MHz": 8.31, "highest_NQR_line_MHz": 2.45}, "O22": {"Vzz_1e21_V_per_m2": 12.2, "asymmetry": 0.78, "isotope": "17O", "quadrupole_coupling_size_MHz": 7.58, "highest_NQR_line_MHz": 2.08}}}, "ground_state": {"method": "r²SCAN", "program": "dft", "energy_above_hull_meV_per_atom": 0, "magnetic_order": "none"}, "notes_on_the_results": {"notes": ["By Löwdin's projections, B10's p orbital along the axis of Vzz holds 0.53 electrons, and the two across it 0.62 each on average; B4's p orbital along the axis of Vzz holds 0.51 electrons, and the two across it 0.63 each on average; B9's p orbital along the axis of Vzz holds 0.51 electrons, and the two across it 0.63 each on average. These counts move charge from anions to cations, so they compare only between sites with like neighbours, and to about 0.03 electron. In our tests an imbalance of under 0.2 electron followed the gradient poorly.", "Where the asymmetry is near 1, Vzz's sign and axis say little."]}, "run_times": {"this_property": ["r²SCAN single point with electric field gradients (42 atoms, 108 k-points): 30 s on 16 vCPUs (AMD EPYC).", "r²SCAN single point (42 atoms, 108 k-points): 58 s on 16 vCPUs (AMD EPYC).", "Together these used 23 vCPU-minutes."]}}